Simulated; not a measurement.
{"material": "amorphous SiO₂/largely crystalline HfO₂ with an oxide layer of 75% Al and 25% Li", "family": "dipole layers between amorphous silica and largely crystalline hafnia", "design": {"dopant": "Al", "codopant": "Li", "share": 25}, "added_cations_1e14_per_cm2": {"Al": 5.44, "Li": 1.81}, "method": "Learned potentials made this structure. NEP89 quenched the two films, and PET-MAD relaxed them, and then, with every mass set to 25 u, melted the middle of the stack at 5000 K, held it at 3200 K for 4.5 ps, cooled it to 1400 K in 9 ps and then to 100 K, and relaxed it. r²SCAN at 500 eV (PAW, Γ point, dipole correction) then relaxed it for up to 12 steps, towards 0.12 eV/Å. Atoms tagged 0 stayed where the potentials put them, and those tagged 2 moved as one body. The undoped stacks' and crystalline oxides' values were calculated beforehand in the DFT code, with the same PAW files. A threshold shift is the vacuum step of a blank, which is the same stack with a layer of HfO₂, less this stack's.", "check_against_measurements": "This method missed its check: for six elements, differences between mean shifts were 0.32 V off, where 0.25 was allowed and predicting no change gives 0.44. That supports a large change's direction, and not its size. The other quantities are unchecked. Measured with Al alone, in other stacks: +40 mV for each 10¹⁴/cm² (Suarez-Segovia et al., IEEE Electron Device Letters), and +0.12 V for 0.56 nm of its oxide (Zheng et al., IEEE Transactions on Electron Devices, 2022). No measured shift was compared for Li.", "limits": "There is no silicon channel, gate metal or fixed charge, and the layer was put at the interface by hand. The potentials have no explicit long-range electrostatics. PET-MAD's energies favour large dipoles more than r²SCAN's do, so it probably exaggerates differences between layers. The slab's free faces can set its gap. The melt's height is fixed by an assumed volume for each oxide, which the added thickness mostly repeats.", "note": "This is one small glass. Its step scatters from glass to glass by 0.6 to 1.2 V, depending on the layer, so only the mean of many is a prediction. A state's shares are as the DFT code divides it among the atoms, and another division would give other shares.", "zero_of_the_shifts": "The blank only adds HfO₂ to HfO₂, which should shift nothing, yet its vacuum step lies 0.26 ± 0.05 V from that of the stack with no layer, for an unknown cause. So the zero of these shifts is unsure by about that much, and those from the blank were mostly more negative than the measured ones.", "threshold_shift_of_all_cells_V": {"mean": -0.305, "standard_error": 0.081, "cells": 128, "mean_from_the_stack_with_no_layer": -0.041}, "r2SCAN": {"vacuum_step_hafnia_less_silica_eV": -1.067, "slab_gap_eV": 4.476, "highest_filled_state_shares": {"O": 0.94, "Si": 0.0, "Hf": 0.05, "Al": 0.01, "Li": 0.0}, "lowest_empty_state_shares": {"O": 0.39, "Si": 0.0, "Hf": 0.61, "Al": 0.0, "Li": 0.0}, "threshold_shift_V": -0.795, "largest_force_left_eV_per_angstrom": 0.293, "dopants": {"Al": {"effective_coordination_number": 4.02, "oxygen_bond_angstrom": 1.784, "share_of_its_oxygens_on_Si": 0.45, "share_of_its_oxygens_on_Hf": 0.55}, "Li": {"effective_coordination_number": 3.45, "oxygen_bond_angstrom": 1.996, "share_of_its_oxygens_on_Si": 0.71, "share_of_its_oxygens_on_Hf": 0.14}}, "Si_O_Si_bridges": 42, "oxygens_on_one_Si": 12, "O_O_bonds": 0}, "structure_from_the_learned_potentials": {"cell_angstrom": [10.5, 10.5, 28.0], "elements": "O O O O Si O Si O O O O O Si O O Si Si Si O Si Si O O O Si O Si O O Si O O O Si O O O O O Si Si O O Si O O O O O Si Si O O O O O O Si Si O Si O O O Si Si O O Si O O Si O Hf Hf O O O O O O O O O O O O Hf O O Hf Hf O O O Hf Hf O O Hf O Hf Hf O Hf Hf Hf Hf O O Hf O Hf O O O O O O O O O O Hf O O O O Hf Hf Hf Hf O O O O Hf O Hf O O Hf O O O Al Al O Li O Al Li O O O O Al O O O Al Al", "tags": "010011110010000101000110111100010010000011101100100010111111000110101101212112222211122112221222111211121121112222121111211121222112122222212111111111111111111111", "positions_angstrom": [[7.958, 3.794, 7.615], [6.234, 8.556, 9.98], [5.118, 6.359, 5.315], [9.864, 5.05, 6.064], [2.893, 9.722, 9.5], [0.702, 2.788, 9.727], [2.902, 4.687, 11.049], [6.149, 1.631, 11.779], [9.252, 0.925, 7.767], [0.346, 1.408, 5.634], [4.381, 4.485, 11.631], [6.62, 9.999, 7.629], [1.799, 3.466, 8.578], [5.679, 4.941, 7.404], [5.818, 0.955, 5.456], [2.042, 8.416, 14.043], [1.825, 1.175, 6.311], [6.028, 1.432, 13.392], [1.164, 7.209, 6.522], [4.845, 2.131, 6.007], [5.746, 4.946, 5.771], [6.531, 3.256, 9.66], [8.505, 2.768, 11.41], [1.703, 10.051, 6.317], [0.884, 1.262, 10.34], [7.932, 9.874, 15.054], [6.968, 7.656, 11.135], [6.832, 4.376, 12.794], [5.318, 7.782, 7.645], [0.31, 5.913, 7.096], [3.46, 8.271, 5.97], [1.743, 4.24, 12.109], [8.858, 8.914, 8.796], [5.643, 9.071, 8.578], [2.73, 8.819, 10.825], [2.117, 8.838, 8.396], [7.311, 4.863, 5.307], [4.976, 3.59, 5.255], [1.847, 2.175, 7.599], [2.095, 8.552, 6.797], [9.455, 7.518, 9.424], [1.806, 4.314, 15.323], [7.68, 0.775, 9.835], [9.296, 1.217, 6.137], [0.968, 8.005, 15.166], [2.973, 3.886, 9.593], [4.357, 10.012, 8.896], [9.771, 6.56, 8.122], [8.26, 6.946, 10.378], [6.4, 3.652, 8.088], [5.002, 7.804, 6.045], [8.697, 2.614, 5.561], [0.301, 7.646, 10.353], [8.28, 0.032, 5.588], [10.235, 0.215, 9.983], [9.982, 10.113, 16.925], [2.518, 6.215, 10.633], [8.912, 0.041, 9.07], [7.224, 2.127, 10.646], [3.553, 8.127, 14.584], [6.719, 10.214, 5.992], [3.318, 1.574, 5.733], [5.481, 2.404, 7.517], [0.864, 1.311, 11.951], [1.174, 0.908, 13.487], [8.514, 4.124, 6.119], [2.294, 0.68, 9.818], [6.064, 8.851, 5.367], [5.509, 5.22, 12.554], [7.445, 8.559, 12.38], [1.253, 4.799, 7.829], [1.748, 7.548, 11.111], [6.303, 2.524, 20.921], [8.773, 9.651, 18.617], [7.768, 2.522, 22.314], [1.608, 7.566, 12.724], [10.352, 4.149, 19.092], [1.05, 6.024, 20.924], [1.05, 9.529, 20.921], [1.053, 2.528, 20.931], [9.026, 9.538, 20.723], [3.814, 7.778, 22.68], [7.911, 2.559, 16.679], [7.536, 1.942, 13.991], [2.848, 1.65, 16.613], [6.62, 4.27, 22.743], [3.777, 9.539, 20.725], [8.783, 0.973, 15.534], [2.001, 10.035, 13.71], [3.812, 4.276, 22.691], [5.19, 7.773, 21.215], [7.772, 6.021, 22.313], [9.882, 3.806, 13.474], [1.375, 7.777, 22.733], [9.028, 2.525, 20.732], [5.184, 0.775, 21.213], [6.696, 4.167, 16.913], [4.925, 3.153, 16.742], [7.4, 8.158, 18.959], [10.434, 0.777, 21.216], [10.299, 0.796, 19.137], [3.628, 5.804, 18.473], [1.142, 0.736, 17.567], [6.625, 7.772, 22.739], [0.844, 4.444, 17.313], [3.737, 9.698, 18.623], [7.772, 9.526, 22.31], [3.93, 2.45, 18.542], [8.76, 7.838, 16.765], [1.808, 6.386, 17.746], [2.522, 6.024, 22.31], [6.3, 9.524, 20.925], [2.521, 2.526, 22.318], [9.06, 4.276, 22.687], [4.994, 0.779, 19.052], [1.368, 0.774, 22.742], [2.567, 3.993, 18.256], [6.32, 7.664, 14.943], [2.0, 2.232, 13.969], [9.937, 5.836, 17.097], [9.059, 0.774, 22.688], [10.102, 7.841, 19.034], [4.972, 4.274, 19.056], [8.606, 6.328, 18.618], [6.617, 0.775, 22.739], [2.513, 0.921, 18.991], [3.81, 0.777, 22.687], [1.372, 4.278, 22.745], [10.437, 7.777, 21.211], [8.953, 2.528, 18.566], [0.433, 7.806, 17.03], [10.436, 4.274, 21.219], [4.421, 6.169, 16.689], [9.027, 6.027, 20.727], [9.064, 7.778, 22.68], [3.78, 6.022, 20.727], [2.521, 9.529, 22.308], [3.777, 2.529, 20.733], [5.184, 4.271, 21.218], [7.842, 4.32, 18.585], [6.301, 6.02, 20.928], [3.494, 2.984, 15.292], [4.605, 7.68, 19.084], [0.019, 2.463, 17.078], [5.066, 9.21, 17.147], [7.62, 6.803, 15.853], [5.956, 7.9, 17.933], [5.688, 10.391, 13.807], [4.541, 9.725, 15.326], [5.909, 6.577, 11.722], [4.655, 6.833, 15.059], [10.288, 3.569, 11.355], [4.832, 2.306, 14.04], [7.547, 5.116, 15.421], [10.334, 0.902, 14.362], [7.818, 0.81, 18.55], [8.229, 3.403, 13.076], [6.794, 6.358, 17.459], [1.971, 9.283, 17.607], [4.701, 5.491, 13.96], [1.087, 3.834, 13.717], [6.878, 9.088, 13.923]]}, "structure_after_r2SCAN": {"cell_angstrom": [10.5, 10.5, 28.0], "elements": "O O O O Si O Si O O O O O Si O O Si Si Si O Si Si O O O Si O Si O O Si O O O Si O O O O O Si Si O O Si O O O O O Si Si O O O O O O Si Si O Si O O O Si Si O O Si O O Si O Hf Hf O O O O O O O O O O O O Hf O O Hf Hf O O O Hf Hf O O Hf O Hf Hf O Hf Hf Hf Hf O O Hf O Hf O O O O O O O O O O Hf O O O O Hf Hf Hf Hf O O O O Hf O Hf O O Hf O O O Al Al O Li O Al Li O O O O Al O O O Al Al", "tags": "010011110010000101000110111100010010000011101100100010111111000110101101212112222211122112221222111211121121112222121111211121222112122222212111111111111111111111", "positions_angstrom": [[7.958, 3.794, 7.615], [6.237, 8.553, 9.962], [5.118, 6.359, 5.315], [9.864, 5.05, 6.064], [2.886, 9.771, 9.474], [0.694, 2.814, 9.695], [2.944, 4.801, 10.929], [6.198, 1.688, 11.679], [9.252, 0.925, 7.767], [0.346, 1.408, 5.634], [4.388, 4.655, 11.612], [6.62, 9.999, 7.629], [1.799, 3.466, 8.578], [5.679, 4.941, 7.404], [5.818, 0.955, 5.456], [2.183, 8.582, 13.813], [1.825, 1.175, 6.311], [6.129, 1.564, 13.284], [1.164, 7.209, 6.522], [4.845, 2.131, 6.007], [5.746, 4.946, 5.771], [6.53, 3.31, 9.653], [8.564, 2.842, 11.312], [1.703, 10.051, 6.317], [0.87, 1.298, 10.334], [8.189, 10.016, 14.778], [7.029, 7.72, 11.112], [6.855, 4.4, 12.667], [5.318, 7.782, 7.645], [0.31, 5.913, 7.096], [3.46, 8.271, 5.97], [1.743, 4.402, 11.937], [8.858, 8.914, 8.796], [5.643, 9.071, 8.578], [2.751, 8.888, 10.8], [2.117, 8.838, 8.396], [7.311, 4.863, 5.307], [4.976, 3.59, 5.255], [1.847, 2.175, 7.599], [2.095, 8.552, 6.797], [9.462, 7.52, 9.412], [1.918, 4.623, 15.066], [7.698, 0.809, 9.792], [9.296, 1.217, 6.137], [1.124, 8.234, 14.952], [3.013, 3.898, 9.544], [4.357, 10.012, 8.896], [9.771, 6.56, 8.122], [8.271, 6.934, 10.36], [6.4, 3.652, 8.088], [5.002, 7.804, 6.045], [8.697, 2.614, 5.561], [0.318, 7.666, 10.31], [8.28, 0.032, 5.588], [10.248, 0.22, 9.978], [10.305, 10.255, 16.765], [2.598, 6.313, 10.439], [8.924, 0.041, 9.067], [7.281, 2.182, 10.58], [3.714, 8.293, 14.281], [6.719, 10.214, 5.992], [3.318, 1.574, 5.733], [5.481, 2.404, 7.517], [0.797, 1.436, 11.932], [1.298, 1.101, 13.442], [8.514, 4.124, 6.119], [2.284, 0.724, 9.805], [6.064, 8.851, 5.367], [5.566, 5.298, 12.532], [7.592, 8.726, 12.223], [1.253, 4.799, 7.829], [1.791, 7.591, 11.004], [6.428, 2.914, 20.634], [8.887, 9.833, 18.314], [7.893, 2.911, 22.026], [1.683, 7.598, 12.613], [10.444, 4.587, 18.796], [1.175, 6.414, 20.637], [1.176, 9.918, 20.633], [1.178, 2.917, 20.643], [9.151, 9.927, 20.436], [3.94, 8.168, 22.392], [8.221, 3.034, 16.32], [7.62, 2.062, 13.884], [3.054, 2.071, 16.409], [6.746, 4.659, 22.456], [3.903, 9.928, 20.437], [8.867, 1.121, 15.501], [2.136, 10.208, 13.506], [3.938, 4.666, 22.403], [5.316, 8.162, 20.927], [7.898, 6.411, 22.025], [9.955, 3.931, 13.311], [1.501, 8.167, 22.446], [9.154, 2.915, 20.444], [5.31, 1.164, 20.926], [6.944, 4.523, 16.538], [5.106, 3.618, 16.447], [7.465, 8.43, 18.646], [10.56, 1.167, 20.928], [10.402, 1.195, 18.857], [3.75, 6.192, 18.308], [1.337, 1.077, 17.33], [6.751, 8.162, 22.452], [1.03, 4.831, 17.026], [3.975, 10.074, 18.323], [7.898, 9.916, 22.022], [4.082, 2.84, 18.248], [8.928, 8.205, 16.586], [1.975, 6.742, 17.507], [2.648, 6.414, 22.022], [6.425, 9.913, 20.637], [2.646, 2.915, 22.031], [9.185, 4.666, 22.4], [5.199, 1.201, 18.756], [1.494, 1.164, 22.455], [2.711, 4.384, 18.03], [6.477, 7.891, 14.743], [2.16, 2.456, 13.781], [10.095, 6.198, 16.795], [9.185, 1.163, 22.401], [10.256, 8.178, 18.793], [5.088, 4.671, 18.806], [8.78, 6.599, 18.346], [6.742, 1.164, 22.452], [2.687, 1.279, 18.739], [3.936, 1.167, 22.399], [1.497, 4.668, 22.457], [10.563, 8.167, 20.924], [9.175, 2.907, 18.234], [0.626, 8.208, 16.81], [10.562, 4.664, 20.932], [4.673, 6.773, 16.592], [9.152, 6.417, 20.44], [9.19, 8.168, 22.393], [3.905, 6.412, 20.44], [2.647, 9.919, 22.021], [3.903, 2.919, 20.445], [5.31, 4.66, 20.931], [7.96, 4.622, 18.303], [6.427, 6.41, 20.64], [3.685, 3.376, 15.016], [4.746, 8.079, 18.836], [0.271, 2.843, 16.882], [5.253, 9.558, 16.852], [7.9, 7.128, 15.585], [6.002, 8.089, 17.536], [5.788, 10.538, 13.704], [4.585, 9.957, 15.086], [5.97, 6.717, 11.835], [4.836, 7.087, 14.867], [10.324, 3.668, 11.275], [4.938, 2.465, 13.869], [7.809, 5.479, 15.046], [10.59, 1.139, 14.494], [8.156, 1.023, 17.62], [8.307, 3.512, 12.972], [7.044, 6.617, 17.132], [2.243, 9.639, 17.318], [4.819, 5.524, 14.016], [1.152, 4.003, 13.556], [7.024, 9.299, 13.743]]}, "run_times": ["melt and quench of 2 cells with the learned potential PET-MAD, 64 runs (162 atoms): 2,732 to 5,122 s each on 4 vCPUs (AMD EPYC, Intel Xeon).", "r²SCAN relaxation, 128 runs (162 atoms): 128 to 1,038 s each on 16 vCPUs (AMD EPYC, Intel Xeon).", "HSE06 single point, 4 runs (162 atoms): 562 to 957 s each on 16 vCPUs (AMD EPYC, Intel Xeon)."]}